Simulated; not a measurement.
{"formula": "ScRh3", "space_group": "P6_3/mmc", "property": "Bader charges", "method": {"name": "r²SCAN, with Bader's analysis of the density", "program": "our DFT code", "known_error": "In our tests on over 100 crystals, our DFT code's and VASP's mean charges of an element differed by 0.01 e in the median, and by about 0.3 e at most, in perchlorates, where our DFT code's match a calculation with all the electrons."}, "notes": ["A Bader charge is not an oxidation state: in a salt it's usually smaller, and in an alloy it also counts how the atoms share the space.", "Our own script averages the atoms' charges, and gives any maximum of the density on a bond between two like atoms of a non-metal or metalloid to those atoms.", "Electrons between the atoms, as in an electride, count as an atom's unless the density has a maximum there."], "values": {"mean_charges_e": {"Sc": 1.61, "Rh": -0.54}, "mean_basin_volumes_Å3": {"Sc": 9.3, "Rh": 16.7}}, "structure": {"cell": {"a": 5.557, "c": 4.448}, "sites": [["Sc", "2c", "1/3", "2/3", 0.25], ["Rh", "6h", 0.8368, 0.6736, 0.25]], "relaxed_in": "r²SCAN", "starting_structure": "a calculated one from the Alexandria database"}, "ground_state": {"method": "r²SCAN", "program": "our DFT code", "energy_above_hull_meV_per_atom": 28, "magnetic_order": "none"}, "notes_on_the_results": {"notes": ["The remaining notes are on the crystal's structure and ground state.", "The crystal lies 28 meV per atom above another structure of this formula, a measured one (COD 2310176) in space group Pm-3m."]}, "run_times": {"this_property": ["Our DFT code, r²SCAN single point with Bader charges (8 atoms, 891 k-points): 27 s on 4 vCPUs (Intel Xeon)."]}}